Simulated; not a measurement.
{"film": "amorphous InGaZnO₄ of low density (5.24 g/cm³)", "defect": "one Cl in place of an O", "series": "Cl atoms in place of O in amorphous InGaZnO₄ of low density (5.24 g/cm³), from site to site", "method": "Plane-wave PAW DFT in our DFT code, at the one k-point (¼, ¼, ¼) and at the film's own fixed lattice. r²SCAN found the structures, with the middle of a smooth cutoff at 330 eV in the searches and then at 540 eV. HSE06, DD-PBE0 and HISS are single points at those structures, at 510 eV. DD-PBE0 has 1/ε∞ = 0.307 of exact exchange, by the film's calculated ε∞, and HISS is a double range-separated hybrid. An even number of electrons was relaxed without spin, and then tested for a lower magnetic state in r²SCAN, but not in the hybrids. \"HSE06, relaxed\" is no single point, but has each structure converged again in HSE06. At each charge DFT relaxed starting structures about the site. Where a first round of those gave a form of the wanted sort, with an even number of electrons, a learned potential proposed more. The lowest form of that sort was taken, which needn't be the lowest in the cell. Where hops were searched, it then settled, step by step, into any lower minimum that it reaches with its charge kept, either over less than 0.2 eV or, if that minimum is no hop away, by a way no higher than its lowest hop. The film wasn't annealed about it. At +1 it's the ion Cl⁻ at the chosen O's site, or within 2.5 Å of it. At −1, r²SCAN searched for a form that traps two further electrons on metals, of which one lies within 4.2 Å of that site or of the ion. Where there is none, or the level (+1/−1) lies over the conduction edge, it's a shallow donor as far as this search shows, and any such trap is at most metastable. Its starts had the ion at or beside its site, so that form and level are for an ion that has had no time to diffuse away. Parting into a neutral vacancy and a distant ion is often lower, and is estimated apart, where both were calculated. That adds the vacancy's formation energy to that of the added ion that is its cell's lowest in r²SCAN, with no interaction or barrier. Charge 0 wasn't searched, since all three traps of one electron that we tested gave it to the band in a larger cell. A formation energy has the Fermi level at the same method's conduction edge, counts Cl from ½Cl₂ and O from ½O₂ at rest, and has Kumagai and Oba's correction for a charge's images. A level (q/q′) is the Fermi level at which those charges' lowest forms tie. Unless they say otherwise, levels are counted from the same method's conduction edge in the perfect cell, with its atoms at rest, so a positive one is in the band. The valence edge is that cell's highest filled level, and a level under it means that the holes would rather be in the band. Two charges' forms may lie at different places, and what is calculated from both then includes the energy of that move. The edges are from a 2×2×2 mesh through Γ. Electrons that spread over more than a quarter of the atoms are the band's, and give no value. Atoms' charges and spins, lengths and harmonic wavenumbers are r²SCAN's, the last with all but the defect's own atoms held. A free energy adds the ideal gases, those atoms' modes and an O₂'s spin states, less the chosen O's three modes for each O of the film that those atoms include or replace, and no other change in the film's vibrations or edges. To see whether the glass itself had relaxed, each of r²SCAN's forms was undone and relaxed, which can miss a gain. A form one hop away wasn't, and may include one. It's the end of a hop that was recorded, and others may end lower. In, Ga and Zn count as bonded to O, F or N within 2.65, 2.35 and 2.5 Å, and to Cl within 0.35 more. Two anions are bonded within 2.1 Å, or 2.3 with Cl. A metal's count of O leaves out an added O₂. Its bond to O is broken or made if it passes that length by 0.15 Å on both sides. Coordinates are in Å from the middle of the defect's anions, or from the O that has most of a lone hole, as are a form's distances to the chosen site and to other forms. The film's change leaves out any atom that is added or taken out, with its bonds.", "film's_making": "The film is modelled by 8 cubic, periodic and stoichiometric cells of 168 atoms, with no surface and no hydrogen of their own. A learned potential cooled each from a melt, at 10 K/ps from 1,900 to 700 K, in a swollen box that it then released, which left it less dense, with wider voids. r²SCAN relaxed the cells to zero pressure, though a cube keeps a shear stress of about 1 GPa, and aged them: it put a vacancy (neutral, and +2) or a proton at each O, or a hydride beside each metal atom, relaxed, undid that and relaxed again, and kept any form that was over 0.04 eV lower with no O–O or metal–metal bond. A wider search can still find lower ones. A sputtered or ALD film isn't made so, and its structure may differ.", "known_errors": "At 30 sites of ten such defects in three compositions, r²SCAN's search was repeated with up to twice the starts and other random shakes. Of their 55 forms, 51 kept their energy within 0.05 eV. The other four differed by 0.3 to 0.5 eV (20 to 35% of r²SCAN's mean gap), two each way, so a search can miss a lower form. The two that fell were among the five traps beside F or Cl, so the level (+1/−1) may well be too high, there by 0.15 eV. In cells four times as large, relaxed again in r²SCAN at the lower cutoff and with no new search, 55 formation energies moved by 0.13 eV, and 39 levels by 0.12 (root mean squares; both about 9% of that gap). Those of charged added O, of two holes and of two trapped electrons moved by up to 0.5. At the same structures, 16 r²SCAN levels differed in VASP by 0.04 eV, and 47 formation energies by 0.08 (root mean squares; 3 and 6% of that gap). At 15 sites this defect's formation energy at +1 was higher there, by 0.13 eV (9%) on average, for a reason that we haven't traced. From each method's conduction edge, 27 two-electron levels of added O, and of N, F or Cl in an O's place, lay on average 0.60 eV higher in r²SCAN than in the RPA with G₀W₀'s edge, and 0.42 higher in HSE06 (20 and 14% of G₀W₀'s gap). DD-PBE0's and HISS's differed from the RPA's by 2 and 4% of it (root mean squares).", "lab_check": "No energy or level of this defect in an amorphous film was compared with a measurement, so those and their trends with composition are unchecked. In crystals, the enthalpies of making ZnCl₂, GaCl₃ and InCl₃ from their metals' oxides and Cl₂, with O₂ given off, were compared with measured ones, at 298 K and with r²SCAN's harmonic modes. HSE06's were 0.06 eV off for each Cl (a root mean square; 25% of these small enthalpies), within our bar of 0.2 eV, r²SCAN's 28%, DD-PBE0's 24% and HISS's 9%. HSE06's changes between metals were off by 12% of the measured changes, within our bar of 50%. None has dispersion, which would lower these open crystals, so errors may cancel there. HSE06's gap of amorphous InGaZnO₄ is 21% under measured ones, and DD-PBE0's and HISS's are 8 to 9% over.", "cell": {"atoms": "In24 Ga24 Zn24 O96", "side_Å": 13.19, "film's_density_g/cm³": 5.24}, "site": "cell 5, site 151 (Ga2Zn), an O that was chosen at random, apart from its cell's others", "that_O_in_the_perfect_film": {"its_metals_(and_how_many_O_each_has)": "Ga at 1.84 Å (4 O), Ga at 1.84 Å (5 O), Zn at 2.04 Å (4 O)", "Bader_charge_e": -1.31, "electron's_potential_energy_over_the_mean_at_O_eV": -0.25, "atoms_within_3.5_Å_of_it_xyz": "O 0.00 0.00 0.00; Ga -1.57 0.28 -0.92; Ga 0.51 0.48 1.71; Zn 1.32 0.37 -1.51; O 0.45 2.12 -1.95; O -2.10 2.00 -0.76; O -0.08 2.52 1.70; O 1.37 -1.33 -2.41; O 1.32 -1.24 2.51; O -1.48 -0.46 -2.68; O -0.89 0.15 3.01; O -3.08 -0.73 -0.54; O 2.28 1.17 2.03; In -0.55 3.35 -0.38; O 3.02 1.21 -1.26; O -0.48 -3.38 0.69"}, "cell's_gap_eV": {"r²SCAN": 1.35, "HSE06": 2.49, "DD-PBE0": 3.74, "HISS": 3.38, "HSE06, relaxed": 2.54}, "calculated_static_permittivity_in_the_correction": 10.0, "charges": [{"charge": "+1", "starting_structures": "26", "it_is": "a chloride ion", "its_anions": [{"atom": "Cl", "its_metals_(and_how_many_O_each_has)": "Ga at 2.30 Å (4 O), Ga at 2.34 Å (4 O)", "Bader_charge_e": -0.63}], "from_the_chosen_site_Å": 0.57, "film's_change": {"furthest_move": "O by 0.67 Å", "move_over_0.5_Å": "1 O and 1 Zn", "bonds_broken": "1 In–O", "bonds_made": "1 Ga–O"}, "atoms_within_3.5_Å_xyz": "Cl 0.00 0.00 0.00; Ga 0.66 1.17 1.87; Ga -1.47 1.07 -1.47; Zn 1.56 0.97 -2.18; O 1.47 -0.59 2.51; O -0.40 -2.88 0.56; O 0.08 2.20 -2.02; O 1.51 -0.84 -2.65; O -0.78 0.75 3.03; O -3.05 0.08 -1.08; O -1.40 -0.02 -3.03; O -2.07 2.56 -0.59; O 3.29 -0.76 0.09; O 0.04 3.06 1.66; O -2.12 -1.51 2.32", "its_own_atoms'_wavenumbers_cm⁻¹": [288, 229, 136], "formation_energy_eV": {"r²SCAN": 1.64, "HSE06": 1.92, "DD-PBE0": 2.4, "HISS": 2.31, "HSE06, relaxed": 1.95}, "of_which_the_images'_correction_in_r²SCAN_eV": 0.12, "to_add_for_a_free_energy_eV": {"against": "1 bar of Cl₂ and 0.2 bar of O₂"}}, {"charge": "−1", "starting_structures": "42, of which 26 shared their charge with a band, or had no bond to hold it", "it_is": "a chloride ion, with two electrons trapped near it", "its_anions": [{"atom": "Cl", "its_metals_(and_how_many_O_each_has)": "Ga at 2.24 Å (4 O), In at 2.77 Å (5 O)", "Bader_charge_e": -0.68}], "trapped_electrons": {"of_the_highest_filled_level": "Ga with 3 O has 27% (and gains 0.86 e), Zn with 3 O has 16% (and gains 0.31 e)", "closest_of_those_metals": "Ga–Zn at 2.50 Å, against 3.32 in the perfect film"}, "from_the_chosen_site_Å": 1.7, "film's_change": {"furthest_move": "O by 1.47 Å", "move_over_0.5_Å": "4 O, 1 Ga and 1 Zn", "bonds_broken": "1 In–O and 1 Ga–O", "bonds_made": "1 In–O, 1 Ga–O and 1 Zn–O"}, "atoms_within_3.5_Å_xyz": "Cl 0.00 0.00 0.00; Ga -0.30 1.52 -1.62; In -1.35 0.73 2.31; O 0.98 -2.61 0.52; Ga -0.84 -2.52 1.04; Ga 2.31 1.01 1.35; O -0.77 -1.33 2.43; O -2.09 0.86 -1.89; O -1.77 -2.37 -0.55; In -1.43 -1.35 -2.31; O 0.83 1.00 2.76; O -0.81 2.93 -0.52; O -0.05 0.23 -3.09; Zn 2.67 1.17 -1.12; O 1.33 2.47 -1.92; O -3.14 0.89 1.09", "its_own_atoms'_wavenumbers_cm⁻¹": [330, 199, 142], "trapped_electrons'_Kohn–Sham_level_from_the_conduction_edge_eV": {"r²SCAN": -0.13, "HSE06": -0.71, "DD-PBE0": -1.76, "HISS": -1.2, "HSE06, relaxed": -0.77}, "formation_energy_eV": {"r²SCAN": 3.43, "HSE06": 3.39, "DD-PBE0": 2.9, "HISS": 3.27, "HSE06, relaxed": 3.36}, "of_which_the_images'_correction_in_r²SCAN_eV": 0.16, "to_add_for_a_free_energy_eV": {"against": "1 bar of Cl₂ and 0.2 bar of O₂"}}], "between_the_charges'_forms_in_r²SCAN_Å": {"+1 and −1": 1.4}, "levels_from_the_conduction_edge_eV": {"(+1/−1)": {"r²SCAN": 0.9, "HSE06": 0.73, "DD-PBE0": 0.25, "HISS": 0.48, "HSE06, relaxed": 0.7}}, "stablest_of_these_charges_at_the_conduction_edge,_before_any_hop": {"r²SCAN": "+1", "HSE06": "+1", "DD-PBE0": "+1", "HISS": "+1", "HSE06, relaxed": "+1"}, "those_methods_agree_on_it": true, "formation_energy_of_this_site's_bare_vacancy,_before_any_settling_elsewhere,_by_charge_eV": {"+2": {"r²SCAN": 4.19, "HSE06": 4.31, "DD-PBE0": 5.33, "HISS": 5.22, "HSE06, relaxed": 4.36}, "0": {"r²SCAN": 3.52, "HSE06": 3.35, "DD-PBE0": 3.43, "HISS": 3.74, "HSE06, relaxed": 3.34}}, "energy_of_filling_it_from_½Cl₂,_with_electrons_at_the_conduction_edge_eV": {"from charge 0 to +1": {"r²SCAN": -1.88, "HSE06": -1.43, "DD-PBE0": -1.02, "HISS": -1.43, "HSE06, relaxed": -1.39}, "from charge +2 to +1": {"r²SCAN": -2.56, "HSE06": -2.39, "DD-PBE0": -2.93, "HISS": -2.91, "HSE06, relaxed": -2.41}}, "if_it_parts_into_that_vacancy_and_a_distant_ion": {"added_ions_compared_in_this_cell": 1, "formation_energy_of_the_lowest_at_−1_eV": {"r²SCAN": -1.31, "HSE06": -1.18, "DD-PBE0": -1.76, "HISS": -1.69, "HSE06, relaxed": -1.2}, "its_sum_with_the_neutral_vacancy's_eV": {"r²SCAN": 2.21, "HSE06": 2.17, "DD-PBE0": 1.66, "HISS": 2.05, "HSE06, relaxed": 2.14}, "that_sum_over_the_searched_form_at_−1_eV": {"r²SCAN": -1.22, "HSE06": -1.22, "DD-PBE0": -1.24, "HISS": -1.22, "HSE06, relaxed": -1.22}, "level_(+1/−1)_with_that_sum,_from_the_conduction_edge_eV": {"r²SCAN": 0.29, "HSE06": 0.12, "DD-PBE0": -0.37, "HISS": -0.13, "HSE06, relaxed": 0.09}}, "notes": ["At charge −1, in r²SCAN, the highest filled level lies over the conduction edge or within 0.3 eV of it, so in a larger cell the band may take its electrons.", "In r²SCAN, HSE06, DD-PBE0, HISS and relaxed HSE06 it's a shallow donor here, unless the ion can leave its site behind, and this form at −1 is at most metastable."], "note_on_the_runs": "A run of rough relaxations has up to four, with the time of all and the steps of the longest.", "run_times": ["rough r²SCAN relaxations of a search, in our DFT code, 29 runs (168 atoms): 109 to 1,905 s each on 4 vCPUs (AMD EPYC, Intel Xeon).", "relaxations with a learned potential, and not DFT (168 atoms): 6 s on one shared H100.", "r²SCAN relaxation and single point, in our DFT code, 3 runs (168 atoms): 157 to 382 s each on 8 vCPUs (AMD EPYC, Intel Xeon).", "single points in HSE06, DD-PBE0, HISS, with the search for lower states, in our DFT code, 2 runs (168 atoms): 44 to 46 s each on one H100.", "HSE06 relaxation and single point, in our DFT code, 2 runs (168 atoms): 27 to 35 s each on one H100.", "r²SCAN force constants by finite differences, in our DFT code, 3 runs (168 atoms): 197 to 929 s each on 8 vCPUs (AMD EPYC, Intel Xeon).", "the molecule Cl₂ in each method, with its modes, in our DFT code (2 atoms): 120 s on 8 vCPUs (AMD EPYC).", "the molecule O₂ in each method, in our DFT code (2 atoms): 46 s on one H200.", "rough r²SCAN relaxations of a search, in our DFT code (168 atoms): 62 s on 8 vCPUs (AMD EPYC).", "single points in HSE06, DD-PBE0, HISS, with the search for lower states, in our DFT code (168 atoms): 46 s on one H200.", "HSE06 relaxation and single point, in our DFT code (168 atoms): 27 s on one H200.", "single points in r²SCAN, HSE06, DD-PBE0, HISS, with the search for lower states, in our DFT code (168 atoms): 127 s on one H200.", "single points in HSE06, with the search for lower states, in our DFT code (168 atoms): 38 s on one H200."]}